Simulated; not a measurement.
{"formula": "Ge", "space_group": "Fd-3m", "property": "a dopant's or impurity's charge states, levels and formation energy", "of": {"defect": "Sn on Ge's site"}, "series": ["Guests on Ge's site in Ge (Fd-3m)", "Sn on Ge's site in different crystals"], "results": {"r²SCAN": {"method": {"name": "r²SCAN supercell at one k-point, searched from several starting structures in PBEsol, corrected for its size, and set against HSE06's band edges, with the energies of the states that are stable or nearly so from a larger supercell of 128 atoms at four k-points", "program": "VASP 6.6.1 for the supercells and the alignment of the band edges, and our DFT code for the host's permittivities, gap in HSE06 and competing phases, with our own scripts for the search, the relaxations and the size correction", "known_error": "As it's run here, against 16 measured levels of s and p elements on a site (12 in Si or Ge), this method was 0.09 eV off on average, or 7% of the gap (34% at worst), where guessing mid-gap is 31% off. That passed our mark. It gave no value for 2 more. For impurities of all sorts it missed our pass mark in Ge, since it lacked over a fifth of the levels and it often mistook the change from one guest to another: 29 levels were 24% of the gap off on average, and mostly too high. The tests of the method as it's run here weren't blind: the calculation, and our rules for which values count, were refined after results on those cases had been seen, though nothing was fitted to them. Formation energies were checked only for 8 interstitial 3d metals in Si, and were 0.43 eV (16%) from measured ones on average, and mostly too low.", "formation_energies": "They are VASP's, all lowered by 0.01 eV, which is our DFT code's difference from it on single points at a charge of 0, each with its own elements. That is because VASP's PAW files here are lighter."}, "values": {"host_band_gap_in_HSE06_eV": 0.76, "stable_charges": [0], "transition_levels": [], "formation_energy_with_fermi_level_at_valence_band_top_eV": {"0": 0.3}, "formation_energy_with_fermi_level_in_mid_gap_eV": 0.3, "growth_for_these_energies": {"favours_the_defect": "most", "chemical_potentials_from_elements_at_0_K_eV": {"Sn": 0.0, "Ge": 0.0}, "in_equilibrium_with": ["elemental Sn"]}}, "bader_charges": {"method": "Bader's partition of r²SCAN's density in our DFT code, on VASP's structures and spins, in units of e. They are usually much smaller than formal charges.", "by_the_cell's_charge": {"0": {"guest": 0.34, "atom_that_it_replaces": 0.0, "nearest_neighbours": [{"element": "Ge", "count": 4, "mean_charge": -0.11, "in_the_perfect_crystal": 0.0}]}}}, "second_code": {"method": "Our DFT code repeated the stable states in r²SCAN as single points on VASP's structures and spins, with its own PAW files and its own energies of the elements. It then searched each for a lower electronic state, with the spin free and the atoms held. The structures, the band edges, any change in a larger supercell and any hydrogen-like estimate are taken from the first calculation, so those aren't checked.", "formation_energy_from_the_elements_in_mid_gap": {"VASP_eV": 0.31, "dft_eV": 0.3, "difference_as_percent": -2.3}, "search_by_charge": {"0": "It found no state more than 0.05 eV lower."}}}, "HSE06": {"method": {"name": "HSE06 supercell at one k-point, with the atoms relaxed from where r²SCAN left them after a search in PBEsol, and corrected for its size, with r²SCAN's changes of energy in a larger supercell of 128 atoms at four k-points", "program": "Our DFT code, after the semilocal runs in VASP 6.6.1, with our own scripts for the search, the relaxations and the size correction", "known_error": "As it's run here, against 18 measured levels of s and p elements on a site (13 in Si or Ge), this method was 0.08 eV off on average, or 9% of the gap (36% at worst), and mostly too high, where guessing mid-gap is 32% off. That passed our mark. For impurities of all sorts it missed our pass mark in Ge, since it lacked over a fifth of the levels and it often mistook the change from one guest to another: 30 levels were 24% of the gap off on average, and mostly too high. The tests of the method as it's run here weren't blind: the calculation, and our rules for which values count, were refined after results on those cases had been seen, though nothing was fitted to them."}, "values": {"host_band_gap_eV": 0.76, "stable_charges": [0], "transition_levels": []}}, "DD-RSH-CAM": {"method": {"name": "DD-RSH-CAM supercell at one k-point, with the atoms relaxed from where r²SCAN left them after a search in PBEsol, and corrected for its size, with r²SCAN's changes of energy in a larger supercell of 128 atoms at four k-points", "program": "Our DFT code, after the semilocal runs in VASP 6.6.1, with our own scripts for the search, the relaxations and the size correction", "known_error": "As it's run here, against 16 measured levels of s and p elements on a site (13 in Si or Ge), this method was 0.10 eV off on average, or 10% of the gap (42% at worst), and mostly too high, where guessing mid-gap is 31% off. That passed our mark. It gave no value for 2 more. For impurities of all sorts it missed our pass mark in Ge, since it lacked over a fifth of the levels and it often mistook the change from one guest to another: 30 levels were 23% of the gap off on average, and mostly too high. The tests of the method as it's run here weren't blind: the calculation, and our rules for which values count, were refined after results on those cases had been seen, though nothing was fitted to them."}, "values": {"host_band_gap_eV": 0.71, "stable_charges": [0], "transition_levels": []}}}, "agreement": "The functionals r²SCAN, HSE06 and DD-RSH-CAM agree that this defect stays neutral, with no donor or acceptor level. These results aren't independent: the hybrids start from r²SCAN's structures and spins, or from each other's, and try no other charge, and r²SCAN takes HSE06's band edges.", "formation_energy_from_the_elements_in_mid_gap": {"about": "The guest comes from its element at 0 K, and any atom that it replaces returns to its own, so no compound limits their chemical potentials. The Fermi level is in the middle of HSE06's gap, and each method has its own lowest charge there. The elements have r²SCAN's structures and magnetic orders in each method, but for weak moments and moves worth under 0.05 eV, and any change that r²SCAN found in a larger supercell is added in each. Unless it's noted otherwise, the r²SCAN and rev-vdW-DF2 values are VASP's, shifted by our DFT code's difference from it on single points in r²SCAN. The HSE06 value comes from the same code and supercells as its levels, with no dispersion forces. The rev-vdW-DF2 value comes from single points in VASP on r²SCAN's structures and spins, at each charge within 0.5 eV of the lowest in r²SCAN. HSE06's and rev-vdW-DF2's formation energies haven't been checked against measurements.", "r²SCAN": {"program": "VASP, shifted towards our DFT code", "charge": 0, "energy_eV": 0.3}, "HSE06": {"program": "our DFT code", "charge": 0, "energy_eV": 0.32, "by_charge_with_fermi_level_at_valence_band_top_eV": {"0": 0.32}}, "rev-vdW-DF2": {"program": "VASP, shifted towards our DFT code", "charge": 0, "energy_eV": 0.43}, "agreement": {"on_the_sign": "they agree", "spread_eV": 0.13, "spread_as_percent_of_the_mean_size": 37}}, "explaining_quantities": {"about": "These are for the first supercell, and the charges that came out stable, except those whose energy is only an estimate. Each functional relaxes from the last one's structure, and stops once it's predicted to gain under 8 meV more (16 in r²SCAN, after its first step), so distances may be a few hundredths of an Å off its own minimum, or still the last one's. One k-point can split bonds that should be equal, by as much as 6% for a soft centre in a narrow gap, and so a splitting of that size doesn't show a real distortion. A guest's move off its site may be false too. Orbitals are Kohn–Sham ones at the supercell's one k-point, which misses the band edges, and count from that functional's own valence-band top with no correction for the cell's charge, so they aren't transition levels. The nearest atoms needn't all be bonded.", "host_band_edges_on_r²SCAN's_structure_with_the_mean_potentials_aligned": {"r²SCAN": {"valence_band_top_eV": 0.0, "conduction_band_bottom_eV": 0.39}, "HSE06": {"valence_band_top_eV": -0.14, "conduction_band_bottom_eV": 0.62}}, "host_static_permittivity_in_r²SCAN_principal_values": [17.6, 17.6, 17.6], "r²SCAN": {"moments_and_shares": "within VASP's atomic spheres", "nearest_atoms_of_the_replaced_atom_Å": {"Ge": [2.45, 2.45, 2.46, 2.46]}, "by_charge": {"0": {"no_atom_moved_in_this_functional": true, "nearest_atoms_Å": {"Ge": [2.57, 2.57, 2.58, 2.58]}, "guest_off_its_site_Å": 0.02, "largest_move_of_a_host_atom_Å": 0.13, "the_cell's_moment_μB": 0, "highest_filled_orbital": {"eV": -0.19, "percent_on_the_guest": 3}, "lowest_empty_orbital": {"eV": 1.07, "percent_on_the_guest": 1}}}}, "HSE06": {"moments_and_shares": "Hirshfeld's and Voronoi's, in our DFT code", "nearest_atoms_of_the_replaced_atom_Å": {"Ge": [2.45, 2.45, 2.46, 2.46]}, "by_charge": {"0": {"no_atom_moved_in_this_functional": true, "nearest_atoms_Å": {"Ge": [2.57, 2.57, 2.58, 2.58]}, "guest_off_its_site_Å": 0.02, "largest_move_of_a_host_atom_Å": 0.13, "the_cell's_moment_μB": 0, "highest_filled_orbital": {"eV": -0.27, "percent_on_the_guest": 3}, "lowest_empty_orbital": {"eV": 1.46, "percent_on_the_guest": 0}}}}, "DD-RSH-CAM": {"moments_and_shares": "Hirshfeld's and Voronoi's, in our DFT code", "nearest_atoms_of_the_replaced_atom_Å": {"Ge": [2.45, 2.45, 2.46, 2.46]}, "by_charge": {"0": {"no_atom_moved_in_this_functional": true, "nearest_atoms_Å": {"Ge": [2.57, 2.57, 2.58, 2.58]}, "guest_off_its_site_Å": 0.02, "largest_move_of_a_host_atom_Å": 0.13, "the_cell's_moment_μB": 0, "highest_filled_orbital": {"eV": -0.23, "percent_on_the_guest": 3}, "lowest_empty_orbital": {"eV": 1.31, "percent_on_the_guest": 1}}}}}, "structure": {"host": {"relaxed_in": "r²SCAN", "relaxed_by": "our DFT code", "origin_choice": 2, "cell": {"a": 5.676}, "sites": [["Ge", "8a", 0.125, 0.125, 0.125]], "starting_structure": "a measured one from the Crystallography Open Database"}, "defect_in_r²SCAN": {"supercell_vectors_Å": [[8.515, -8.515, 0.0], [8.515, 0.0, 8.515], [0.0, -8.515, 8.515]], "the_16_nearest_atoms_from_the_guest_by_charge_Å": {"0": [["Ge", -1.48, 1.48, 1.49], ["Ge", 1.48, -1.48, 1.49], ["Ge", 1.49, 1.49, -1.48], ["Ge", -1.49, -1.49, -1.48], ["Ge", 2.85, 0.0, -2.84], ["Ge", 0.0, 2.86, -2.84], ["Ge", -2.86, -0.01, -2.84], ["Ge", -0.01, -2.86, -2.84], ["Ge", 2.85, 2.85, 0.02], ["Ge", 2.85, -2.85, 0.02], ["Ge", -2.86, 2.85, 0.02], ["Ge", -2.86, -2.85, 0.02], ["Ge", 2.85, 0.0, 2.87], ["Ge", 0.0, 2.85, 2.87], ["Ge", -0.01, -2.85, 2.87], ["Ge", -2.85, 0.0, 2.87]]}}}, "notes": {"on all the methods": ["Charges from +2 to −2 were calculated, in a supercell of 54 atoms whose images lie 12.0 Å apart. There, at one mean-value k-point, away from Γ, VASP relaxed 19 defect structures with PBEsol, and then, with r²SCAN, the best at each charge that the defect held. A relaxation stops, often at its first step in the second functional, once it is predicted to gain under 4 meV more in the first or 8 meV in the second (16 after its first step), and that gain is counted. One that runs out of steps may have up to 50 meV left. The size correction (after Kumagai and Oba) uses a static permittivity of 17.6. Across a direct gap of only 0.35 eV that permittivity may be too large, and so the correction too small. Of the structures in PBEsol, 4 began from random distortions, at a charge of 0. Where PBEsol left other forms near the best there, the lowest few were relaxed in r²SCAN too. That stage found no clearly lower state that is counted.", "At a charge of 0, it has 4 Ge at 2.57 Å, where Ge had 4 Ge at 2.46 Å.", "Only the nearest neighbours are listed, so longer bonds may be left out.", "Every value leaves out spin–orbit coupling, which in r²SCAN narrows the host's gap by 0.09 eV (26%).", "The host was relaxed with its symmetry kept. On a coarser k-mesh that both codes took, VASP's gap with the supercell's PAW files differs from our DFT code's in HSE06 by −0.033 eV (−4.3%), and in DD-RSH-CAM by −0.028 eV (−4.0%).", "DD-RSH-CAM's share of exact exchange comes from the electronic permittivity in r²SCAN, and wasn't made self-consistent. Fitted to the screening in the random-phase approximation on r²SCAN's bands, its inverse range is 1.20 Å⁻¹.", "On r²SCAN's lattice Ge's conduction-band bottom lies at Γ in r²SCAN, and in HSE06 the valleys at Γ and L are level to within 0.01 eV. A shallow donor's estimate takes the mass at Γ, which is much lighter, so it is too shallow.", "The search can still miss a lower structure. In 91 settled defects of a random sample, twelve further random starting structures at each charge that they held lowered the least energy at some Fermi level by over 0.1 eV in 11, in r²SCAN's first supercell. The median of those falls was 0.4 eV (17% of the gap), and the largest 1.9 eV. Counting unstable charges too, 27 of 424 states fell by over 0.1 eV. This record's values include no such further random structures.", "To scale any error here, 0.1 eV is 13% of this crystal's gap in HSE06. The tests and other runs of ours that the methods' notes cite mostly used earlier builds of the programs."], "on r²SCAN": ["Aligned by the mean electrostatic potential, HSE06's valence-band top lies 0.14 eV below r²SCAN's, and its conduction-band bottom 0.23 eV above r²SCAN's, whose gap is 0.39 eV with the supercell's settings. Unless it is said below, a deep level stays put while those edges move, so its depth changes by that edge's shift.", "With r²SCAN, VASP also relaxed the states that are stable or nearly so in a larger supercell, of 128 atoms whose images lie 16.1 Å apart, and corrected them likewise. That changed their energies by −0.04 eV at 0. In that cell they and the perfect crystal were last relaxed with four k-points in place of one, which by itself changed their energies by up to 0.01 eV. The results include those changes, while the structures are the first cell's. Any other charge takes the change of the nearest one that was repeated. Counting from the valence-band top, the first cell alone gave no level in the gap.", "The defect is neutral at every Fermi level, with no level in the gap.", "The chemical potentials rest on energies at 0 K in r²SCAN, by our DFT code, of the elements, the host and any competing phases, each relaxed within its symmetry and searched for lower magnetic states in small cells. Those phases were picked from lists of known and predicted crystals by earlier calculations and learned potentials' estimates, so one may have been missed. Unmeasured cells that seem to be only the host with a little of the guest weren't counted."], "on HSE06": ["Our DFT code then relaxed the perfect cell and one of the defect's structures in HSE06, on the same lattice. The perfect cell's atoms hardly moved. The valence-band top is the perfect cell's highest level, moved by HSE06's step from its k-point to the true top, and the gap of 0.8 eV is HSE06's by our DFT code.", "At each structure's end our DFT code searched for a lower electronic state, with the net spin free. The atoms were held in that search, so it can miss a state that is lower only once they have moved. For the states that count it found none more than 0.03 eV lower.", "With r²SCAN, VASP also relaxed the states that are stable or nearly so in a larger supercell, of 128 atoms whose images lie 16.1 Å apart, and corrected them likewise. That changed their energies by −0.04 eV at 0. In that cell they and the perfect crystal were last relaxed with four k-points in place of one, which by itself changed their energies by up to 0.01 eV. HSE06 wasn't run in that cell, and its energies at those charges are given the same changes. Any other charge takes the change of the nearest one that was repeated.", "The defect is neutral at every Fermi level, with no level found in the gap. No positive state was found to be stable in the gap. No negative state was found to be stable in the gap.", "Counting from the valence-band top, the study from r²SCAN's energies, in the same gap, has no level in the gap.", "The defect's own relaxation in HSE06 gained 0.00 eV at 0."], "on DD-RSH-CAM": ["Our DFT code then relaxed the perfect cell and one of the defect's structures in DD-RSH-CAM, on the same lattice. The perfect cell's atoms hardly moved. The valence-band top is the perfect cell's highest level, moved by DD-RSH-CAM's step from its k-point to the true top, and the gap of 0.7 eV is DD-RSH-CAM's by our DFT code. DD-RSH-CAM's share of exact exchange falls from 100% at short range to 6% at long range, which is the inverse of the crystal's electronic permittivity, and is half way between at 0.4 Å.", "At each structure's end our DFT code searched for a lower electronic state, with the net spin free. The atoms were held in that search, so it can miss a state that is lower only once they have moved. For the states that count it found none more than 0.03 eV lower.", "With r²SCAN, VASP also relaxed the states that are stable or nearly so in a larger supercell, of 128 atoms whose images lie 16.1 Å apart, and corrected them likewise. That changed their energies by −0.04 eV at 0. In that cell they and the perfect crystal were last relaxed with four k-points in place of one, which by itself changed their energies by up to 0.01 eV. DD-RSH-CAM wasn't run in that cell, and its energies at those charges are given the same changes. Any other charge takes the change of the nearest one that was repeated.", "The defect is neutral at every Fermi level, with no level found in the gap. No positive state was found to be stable in the gap. No negative state was found to be stable in the gap.", "Counting from the valence-band top, the study from r²SCAN's energies, in HSE06's gap of 0.8 eV, has no level in the gap.", "The defect's own relaxation in DD-RSH-CAM gained 0.00 eV at 0."]}, "run_times": ["HSE06 single point, with a search for lower states, in our DFT code (54 atoms): 136 s on 8 vCPUs (AMD EPYC).", "HSE06 relaxation, with a search for lower states, in our DFT code, 2 runs (54 atoms): 59 to 240 s each on 8 vCPUs (AMD EPYC).", "HSE06 band edges of the host in our DFT code (2 atoms): 6 s on 16 vCPUs (AMD EPYC).", "DD-RSH-CAM single point, with a search for lower states, in our DFT code (54 atoms): 165 s on 8 vCPUs (AMD EPYC).", "DD-RSH-CAM relaxation, with a search for lower states, in our DFT code, 2 runs (54 atoms): 87 to 272 s each on 8 vCPUs (AMD EPYC, Intel Xeon).", "DD-RSH-CAM band edges of the host in our DFT code (2 atoms): 5 s on 16 vCPUs (AMD EPYC).", "HSE06 single point of a reference in our DFT code, 2 runs (2 atoms): 12 to 16 s each on 8 vCPUs (AMD EPYC).", "r²SCAN single point, with a search for lower states, in our DFT code, 2 runs (54 atoms): 27 to 56 s each on 8 vCPUs (AMD EPYC).", "r²SCAN single point of a reference in our DFT code, 2 runs (2 atoms): 4 to 5 s each on 8 vCPUs (AMD EPYC)."]}